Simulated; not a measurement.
{"formula": "Ag2AuSb", "space_group": "I4/mmm", "property": "orbital make-up of the electronic states", "method": {"name": "r²SCAN, with Löwdin's projections of the states", "program": "our DFT code", "known_error": "In our tests on 61 crystals, our DFT code and VASP agreed within 0.05 eV on a centre and 1 point on a share nine times in ten, but another choice of orbitals often changes a share by 10 to 60% of itself, and typically moves a centre by 0.1 eV, or by 0.3 for an early metal's d and 0.7 for a metal's p."}, "notes": ["Our DFT code projects the states on free atoms' orbitals, made orthogonal by Löwdin's method, and our own script averages over energy, so counts and shares are approximate.", "A shell's centre is the mean energy of the middle 80% of its filled states, over all its element's atoms, and its marks are the means around their 10% and 90% points. Its count includes its share of the bonds, so a formally empty shell has one too.", "Energies are from the Fermi level, and states are counted down to −12 eV, or −17 for Sb 5s and Sb 5p. A shell may have gaps between its marks, so its centre is a mean and needn't be a level. Weight in a distant band can pull a mark far out, and the centre too.", "Densities of states are of both spins, and are converged to about 5%, except beside narrow peaks and in dips. Those at the Fermi level are averaged over about 0.1 eV, so beside a steep edge they take in its tail.", "These states are calculated without spin–orbit coupling, which would split Au 5d and Sb 5p."], "caution": "Some of these results are doubtful; see the notes after them.", "values": {"filled_shells": {"Ag 4d": {"electrons_per_atom": 9.9, "centre_eV": -4.93, "lower_mark_eV": -6.1, "upper_mark_eV": -3.6}, "Au 5d": {"electrons_per_atom": 9.7, "centre_eV": -4.67, "lower_mark_eV": -6.1, "upper_mark_eV": -3.2}, "Sb 5s": {"electrons_per_atom": 1.8, "centre_eV": -9.51, "lower_mark_eV": -11.2, "upper_mark_eV": -2.5}, "Sb 5p": {"electrons_per_atom": 3.7, "centre_eV": -3.84, "lower_mark_eV": -6.8, "upper_mark_eV": -0.7}}, "states_at_the_fermi_level_per_eV_per_atom": 0.33, "mean_states_per_eV_per_atom_in_ranges_from_the_fermi_level": {"−1.5 to 0 eV": 0.32, "−0.3 to 0 eV": 0.32, "0 to 0.3 eV": 0.32, "0 to 1.5 eV": 0.3}, "shares_at_the_fermi_level_percent": {"Sb 5p": 38, "Ag 4d": 8, "Au 5d": 6, "Sb 5s": 5, "the rest": 44}, "states_at_the_fermi_level_per_eV_per_atom_of_its_element": {"Ag 4d": 0.05, "Au 5d": 0.08, "Sb 5s": 0.06, "Sb 5p": 0.5}}, "structure": {"cell": {"a": 4.193, "c": 8.833}, "sites": [["Ag", "4d", 0, 0.5, 0.25], ["Au", "2a", 0, 0, 0], ["Sb", "2b", 0, 0, 0.5]], "relaxed_in": "r²SCAN", "starting_structure": "a calculated one from the Alexandria database"}, "ground_state": {"method": "r²SCAN", "program": "our DFT code", "energy_above_hull_meV_per_atom": 102, "magnetic_order": "none"}, "notes_on_the_results": {"notes": ["Within 1.5 eV of the Fermi level the density of states, per eV and atom and averaged over about 0.1 eV, is highest (0.38) at the lower end of that range. Within 1.5 eV of the Fermi level it is lowest (0.26) at +0.45 eV.", "The rest of the states lies in shells that aren't named, such as most elements' outer s, or in no orbital, as between the atoms. At the Fermi level it is so large that the named shells are a poor description. Most metals' empty p shells aren't projected on, so their neighbours' counts and shares take in part of that weight."]}, "run_times": {"this_property": ["Our DFT code, r²SCAN single point with density of states (4 atoms, 9×9×9 k-mesh, 17×17×17 k-mesh for the density of states): 16 s on 4 vCPUs (AMD EPYC)."]}}